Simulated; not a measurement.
{"material": "amorphous TiO₂ on GaSb", "family": "amorphous insulators on silicon, germanium and other cubic channels", "design": {"channel": "GaSb", "host": "Ti", "guest": null, "share": 0.5, "nitrogen": 0}, "what": "one periodic stack of amorphous TiO₂ and GaSb(001), with two interfaces", "formula": "Ga48Ti52O116Sb40", "method": "A stack is periodic, with two abrupt interfaces on GaSb(001), and has no native oxide, interlayer, hydrogen or fixed charge. Both of the channel's faces end in Ga. The insulator has just enough extra anions to take the electrons of the faces' cut bonds. The insulator was melted and quenched between the faces by the learned potential PET-MAD, with every mass set to 25 u, under restraints that keep the channel whole, its back bonds free of anions, the anions apart and the film unpolarised. Then r²SCAN relaxed it for up to about eight steps at one k-point, with the channel's inner planes held, and lined up the two sides by the potentials at their atoms. The insulator's edges are medians over 6 cells of the glass alone, which PET-MAD quenched and r²SCAN relaxed. They are from PBE0 with 1/ε∞ of exact exchange, in one snapshot of PET-MAD's zero-point and 300 K vibrations. The channel's edges are HSE06's at r²SCAN's lattice, with the valence edge raised as spin–orbit coupling raises r²SCAN's. The code is our DFT code, but for the channel's lattice and spin–orbit shift and the glass's ε∞, which are VASP's.", "check_against_measurements": {"summary": "This method failed its check, against internal photoemission from one group on 12 channels and photoemission from seven groups on silicon. Between channels, a change in the insulator's conduction edge over the channel's valence edge was 0.68 eV off (root mean square), where 0.5 was allowed and predicting no change gives 0.70. A change of insulator was 0.69 eV off for electrons, against 0.64, and 0.87 for holes, against 0.92. Without silica, both were about twice as far off as predicting no change. Against internal photoemission, the conduction edges of insulators other than silica lay 0.5 eV too low on silicon, on average, and 0.5 eV too high on germanium. Barriers for holes were 0.7 eV too high on average, and Al₂O₃'s and HfO₂'s on silicon 0.9 to 2.3 eV too high. Nine of the alloy channels weren't compared, SiGe among them. The channel's gap, which the barrier for electrons subtracts, is unchecked, as are the density, the permittivity and the bonds.", "properties": {}}, "caveats": ["The potential feels no long-range field, and it sets where the ions near the interface end up, and so the interface's dipole. Melting eight pairs again in r²SCAN moved their mean barriers by up to 0.7 eV, and the standard errors leave that out.", "A stack has a gap if r²SCAN gives it over 0.3 eV at its one k-point. The others are averaged in, and the mean is unsound if they are the majority.", "By our own rule, a cell is partly crystallised if its cations' strongest Bragg peak is over half a perfect crystal's. Glassy ones have 0.15 to 0.4 of it, and some lie between.", "The hybrid's gaps of these glasses can miss those of real films by about 2 eV either way. Silica's is 9.9 eV against a measured 8.9 (Afanas'ev and Stesmans, 2000)."], "this_stack": {"electron_barrier_ev": 0.729, "hole_barrier_ev": 3.414, "r2scan_gap_at_one_k_point_ev": 0.725}, "mean_of_all_stacks": {"electron_barrier_ev": 0.767, "hole_barrier_ev": 3.377, "percent_with_a_gap": 100.0}, "partly_crystallised": false, "strongest_bragg_peak_of_the_cations": 0.202, "mean_atom_of_the_channel_faces": {"bonds_to_insulator_anions": 2.0, "bonds_to_insulator_cations": 0.062, "bonds_along_the_face": 0.0, "share_with_under_four_bonds": 0.0}, "largest_force_left_ev_angstrom": 0.062, "quench_ps": 14.4, "structure_from_learned_potential": {"lattice_angstrom": [[12.272, 0.0, 0.0], [0.0, 12.272, 0.0], [0.0, 0.0, 33.389]], "sites_fractional": [["Ga", 0.0006, 0.993, 0.4575], ["Ga", 0.2568, 0.2523, 0.4543], ["Ga", 0.9867, 0.4809, 0.4702], ["Ga", 0.2707, 0.7925, 0.4581], ["Ga", 0.472, 0.9877, 0.4607], ["Ga", 0.7817, 0.2883, 0.4716], ["Ga", 0.4559, 0.469, 0.4598], ["Ga", 0.7937, 0.7993, 0.4546], ["Sb", 0.1173, 0.379, 0.4156], ["Sb", 0.3735, 0.121, 0.4097], ["Sb", 0.1265, 0.8803, 0.4089], ["Sb", 0.3705, 0.6311, 0.4161], ["Sb", 0.6232, 0.3723, 0.4206], ["Sb", 0.8738, 0.1368, 0.4195], ["Sb", 0.6236, 0.8839, 0.4155], ["Sb", 0.8847, 0.6273, 0.4188], ["Ga", 0.9978, 0.2503, 0.3693], ["Ga", 0.249, 0.0021, 0.3646], ["Ga", 0.0003, 0.7471, 0.3678], ["Ga", 0.2478, 0.5026, 0.3695], ["Ga", 0.5052, 0.2528, 0.369], ["Ga", 0.7525, 0.0084, 0.3701], ["Ga", 0.5025, 0.7495, 0.3694], ["Ga", 0.7479, 0.5026, 0.3724], ["Sb", 0.125, 0.125, 0.3216], ["Sb", 0.375, 0.375, 0.3216], ["Sb", 0.125, 0.625, 0.3216], ["Sb", 0.375, 0.875, 0.3216], ["Sb", 0.625, 0.125, 0.3216], ["Sb", 0.875, 0.375, 0.3216], ["Sb", 0.625, 0.625, 0.3216], ["Sb", 0.875, 0.875, 0.3216], ["Ga", 0.0, 0.0, 0.2757], ["Ga", 0.25, 0.25, 0.2757], ["Ga", 0.0, 0.5, 0.2757], ["Ga", 0.25, 0.75, 0.2757], ["Ga", 0.5, 0.0, 0.2757], ["Ga", 0.75, 0.25, 0.2757], ["Ga", 0.5, 0.5, 0.2757], ["Ga", 0.75, 0.75, 0.2757], ["Sb", 0.125, 0.375, 0.2297], ["Sb", 0.375, 0.125, 0.2297], ["Sb", 0.125, 0.875, 0.2297], ["Sb", 0.375, 0.625, 0.2297], ["Sb", 0.625, 0.375, 0.2297], ["Sb", 0.875, 0.125, 0.2297], ["Sb", 0.625, 0.875, 0.2297], ["Sb", 0.875, 0.625, 0.2297], ["Ga", 0.0, 0.25, 0.1838], ["Ga", 0.25, 0.0, 0.1838], ["Ga", 0.0, 0.75, 0.1838], ["Ga", 0.25, 0.5, 0.1838], ["Ga", 0.5, 0.25, 0.1838], ["Ga", 0.75, 0.0, 0.1838], ["Ga", 0.5, 0.75, 0.1838], ["Ga", 0.75, 0.5, 0.1838], ["Sb", 0.125, 0.125, 0.1378], ["Sb", 0.375, 0.375, 0.1378], ["Sb", 0.125, 0.625, 0.1378], ["Sb", 0.375, 0.875, 0.1378], ["Sb", 0.625, 0.125, 0.1378], ["Sb", 0.875, 0.375, 0.1378], ["Sb", 0.625, 0.625, 0.1378], ["Sb", 0.875, 0.875, 0.1378], ["Ga", 0.9993, 0.9993, 0.0941], ["Ga", 0.251, 0.2499, 0.0921], ["Ga", 0.9994, 0.502, 0.0869], ["Ga", 0.2468, 0.7518, 0.0938], ["Ga", 0.4977, 0.006, 0.0871], ["Ga", 0.7482, 0.2507, 0.0916], ["Ga", 0.5048, 0.4958, 0.0931], ["Ga", 0.7488, 0.7511, 0.0916], ["Sb", 0.1368, 0.3695, 0.0421], ["Sb", 0.3745, 0.1456, 0.0406], ["Sb", 0.1216, 0.8769, 0.0493], ["Sb", 0.3805, 0.6293, 0.0534], ["Sb", 0.6284, 0.378, 0.0444], ["Sb", 0.8792, 0.1247, 0.0489], ["Sb", 0.6383, 0.881, 0.0426], ["Sb", 0.8672, 0.6364, 0.0412], ["Ga", 0.0313, 0.2099, 0.0028], ["Ga", 0.2286, 0.0181, 0.0051], ["Ga", 0.9741, 0.7951, 0.9996], ["Ga", 0.2897, 0.4903, 0.0038], ["Ga", 0.4845, 0.3029, 0.9913], ["Ga", 0.7866, 0.9934, 0.9962], ["Ga", 0.5261, 0.7262, 0.0074], ["Ga", 0.7216, 0.526, 0.9968], ["O", 0.2545, 0.5646, 0.83], ["O", 0.9682, 0.0791, 0.8984], ["Ti", 0.288, 0.0799, 0.8145], ["Ti", 0.6891, 0.2557, 0.5705], ["O", 0.7499, 0.7811, 0.5073], ["O", 0.2195, 0.9029, 0.5501], ["O", 0.9154, 0.9253, 0.9738], ["O", 0.2284, 0.2107, 0.5087], ["O", 0.5518, 0.2638, 0.8227], ["O", 0.7597, 0.1267, 0.6912], ["Ti", 0.5071, 0.8558, 0.7219], ["O", 0.5391, 0.8841, 0.5339], ["Ti", 0.9752, 0.3647, 0.9275], ["O", 0.5862, 0.6187, 0.6481], ["Ti", 0.0624, 0.3354, 0.6035], ["O", 0.4073, 0.2832, 0.5511], ["Ti", 0.6784, 0.0629, 0.7307], ["Ti", 0.1904, 0.0572, 0.5367], ["O", 0.0965, 0.0286, 0.4982], ["O", 0.3426, 0.3709, 0.4762], ["O", 0.1954, 0.1491, 0.8476], ["O", 0.8693, 0.3928, 0.887], ["O", 0.5846, 0.2145, 0.7274], ["O", 0.3071, 0.8228, 0.8936], ["O", 0.1947, 0.6796, 0.7044], ["O", 0.3114, 0.4976, 0.6543], ["O", 0.5363, 0.4059, 0.6743], ["O", 0.0083, 0.4769, 0.9603], ["Ti", 0.0218, 0.743, 0.7731], ["O", 0.2195, 0.5799, 0.9694], ["O", 0.115, 0.0999, 0.6971], ["Ti", 0.8643, 0.2205, 0.6724], ["O", 0.6074, 0.6514, 0.5606], ["O", 0.2911, 0.5069, 0.5412], ["O", 0.7883, 0.5971, 0.7833], ["O", 0.4148, 0.4391, 0.9734], ["Ti", 0.73, 0.4965, 0.8968], ["Ti", 0.1411, 0.5276, 0.5594], ["O", 0.2654, 0.0491, 0.6482], ["O", 0.9434, 0.6317, 0.6644], ["O", 0.6481, 0.4277, 0.759], ["O", 0.1061, 0.0875, 0.9783], ["O", 0.4454, 0.8237, 0.6757], ["Ti", 0.7253, 0.9439, 0.8053], ["Ti", 0.9159, 0.1368, 0.5865], ["O", 0.7508, 0.5946, 0.7127], ["O", 0.1664, 0.737, 0.8466], ["Ti", 0.4395, 0.2284, 0.7455], ["O", 0.2718, 0.9323, 0.8243], ["O", 0.3023, 0.9224, 0.9733], ["O", 0.1148, 0.8351, 0.7532], ["O", 0.7515, 0.9371, 0.7505], ["O", 0.8922, 0.9018, 0.4789], ["O", 0.4912, 0.5313, 0.5078], ["O", 0.0709, 0.6024, 0.7762], ["O", 0.2786, 0.3409, 0.8312], ["Ti", 0.7272, 0.6441, 0.6616], ["O", 0.4095, 0.8986, 0.599], ["O", 0.6143, 0.7568, 0.735], ["Ti", 0.4207, 0.5863, 0.5493], ["Ti", 0.2571, 0.0723, 0.7111], ["O", 0.7498, 0.7833, 0.8054], ["Ti", 0.466, 0.144, 0.5408], ["Ti", 0.921, 0.7686, 0.6809], ["O", 0.8332, 0.0018, 0.8353], ["O", 0.1685, 0.7431, 0.494], ["O", 0.2851, 0.9255, 0.7091], ["Ti", 0.0218, 0.0047, 0.9382], ["O", 0.2438, 0.4821, 0.7545], ["O", 0.6533, 0.3981, 0.5799], ["O", 0.0559, 0.5252, 0.5168], ["O", 0.2081, 0.0998, 0.7644], ["Ti", 0.8363, 0.6604, 0.8322], ["O", 0.9609, 0.745, 0.8237], ["Ti", 0.5809, 0.4047, 0.8116], ["Ti", 0.0916, 0.4522, 0.7505], ["O", 0.4356, 0.8813, 0.7697], ["O", 0.2282, 0.8198, 0.6449], ["O", 0.0269, 0.7185, 0.958], ["O", 0.9858, 0.8166, 0.5509], ["O", 0.8826, 0.0267, 0.5524], ["O", 0.3509, 0.0507, 0.5462], ["Ti", 0.0009, 0.4902, 0.665], ["O", 0.4146, 0.1313, 0.7841], ["O", 0.875, 0.3953, 0.4832], ["Ti", 0.7481, 0.727, 0.7529], ["O", 0.1085, 0.0838, 0.5817], ["O", 0.0962, 0.3079, 0.7589], ["O", 0.6849, 0.4367, 0.8473], ["Ti", 0.4405, 0.8898, 0.8226], ["O", 0.9019, 0.7558, 0.7371], ["Ti", 0.477, 0.5658, 0.9417], ["O", 0.7698, 0.4745, 0.9492], ["Ti", 0.6271, 0.3522, 0.7119], ["O", 0.1256, 0.4695, 0.6946], ["O", 0.6584, 0.0853, 0.788], ["O", 0.9352, 0.5458, 0.8386], ["Ti", 0.5841, 0.0882, 0.93], ["Ti", 0.6295, 0.5381, 0.5953], ["O", 0.7352, 0.2398, 0.5207], ["Ti", 0.32, 0.6785, 0.8621], ["Ti", 0.8091, 0.4681, 0.7454], ["Ti", 0.1704, 0.8221, 0.6983], ["O", 0.1007, 0.5764, 0.8907], ["O", 0.9738, 0.2632, 0.5693], ["O", 0.9916, 0.2458, 0.8413], ["O", 0.5869, 0.9273, 0.829], ["Ti", 0.1694, 0.878, 0.8628], ["O", 0.494, 0.9667, 0.931], ["O", 0.0818, 0.4259, 0.8231], ["O", 0.5139, 0.1036, 0.4929], ["O", 0.9845, 0.0988, 0.7845], ["O", 0.7709, 0.6322, 0.8803], ["O", 0.77, 0.3583, 0.7005], ["O", 0.7805, 0.7856, 0.6657], ["O", 0.3666, 0.8926, 0.4825], ["Ti", 0.9653, 0.0681, 0.8396], ["O", 0.4253, 0.3646, 0.763], ["O", 0.9446, 0.2139, 0.7145], ["O", 0.5779, 0.1582, 0.5758], ["O", 0.5914, 0.6017, 0.9859], ["O", 0.4215, 0.0421, 0.8465], ["O", 0.1578, 0.6674, 0.5754], ["O", 0.3763, 0.6004, 0.9031], ["O", 0.4552, 0.7353, 0.9576], ["O", 0.9646, 0.1235, 0.6395], ["Ti", 0.0587, 0.1663, 0.7472], ["O", 0.4654, 0.4911, 0.8234], ["Ti", 0.5514, 0.1163, 0.8295], ["Ti", 0.3892, 0.8781, 0.5463], ["O", 0.3496, 0.1871, 0.7059], ["Ti", 0.1318, 0.7826, 0.5431], ["O", 0.8554, 0.3837, 0.7878], ["O", 0.7049, 0.0525, 0.9572], ["Ti", 0.0912, 0.5937, 0.9451], ["O", 0.9463, 0.4776, 0.7238], ["O", 0.1678, 0.3651, 0.5645], ["O", 0.3779, 0.728, 0.5448], ["O", 0.1146, 0.9171, 0.9148], ["O", 0.0636, 0.4897, 0.6109], ["O", 0.6175, 0.1164, 0.8777], ["O", 0.9497, 0.3559, 0.6493], ["O", 0.4691, 0.526, 0.5985], ["O", 0.5809, 0.5146, 0.9124], ["O", 0.5641, 0.9903, 0.711], ["Ti", 0.3346, 0.447, 0.8019], ["Ti", 0.2918, 0.3431, 0.5303], ["O", 0.7537, 0.8548, 0.5764], ["O", 0.1075, 0.3336, 0.9018], ["O", 0.1536, 0.2524, 0.6348], ["O", 0.0347, 0.8579, 0.6763], ["Ti", 0.0938, 0.5871, 0.8375], ["Ti", 0.39, 0.8637, 0.9378], ["Ti", 0.8634, 0.8846, 0.5378], ["Ti", 0.271, 0.5531, 0.7031], ["Ti", 0.6489, 0.7922, 0.5471], ["Ti", 0.341, 0.9042, 0.6469], ["O", 0.5239, 0.2097, 0.9522], ["O", 0.7916, 0.2027, 0.6078], ["O", 0.4154, 0.5878, 0.7072], ["O", 0.9501, 0.255, 0.9601], ["Ti", 0.9292, 0.3862, 0.834], ["O", 0.4273, 0.7443, 0.8356], ["Ti", 0.1423, 0.293, 0.8515], ["O", 0.765, 0.5643, 0.619], ["Ti", 0.4569, 0.5255, 0.6592], ["Ti", 0.1303, 0.1115, 0.6376], ["O", 0.0582, 0.9541, 0.8398]]}, "structure_after_r2scan": {"lattice_angstrom": [[12.272, 0.0, 0.0], [0.0, 12.272, 0.0], [0.0, 0.0, 33.389]], "sites_fractional": [["Ga", 0.0002, 0.9914, 0.4557], ["Ga", 0.2575, 0.2498, 0.4518], ["Ga", 0.987, 0.4782, 0.4686], ["Ga", 0.2706, 0.7888, 0.4562], ["Ga", 0.4729, 0.9852, 0.4588], ["Ga", 0.7817, 0.2863, 0.4693], ["Ga", 0.458, 0.4677, 0.4578], ["Ga", 0.7929, 0.7967, 0.4521], ["Sb", 0.1177, 0.3771, 0.415], ["Sb", 0.3744, 0.1188, 0.4085], ["Sb", 0.127, 0.8787, 0.4081], ["Sb", 0.3717, 0.6294, 0.4154], ["Sb", 0.6236, 0.3709, 0.4198], ["Sb", 0.875, 0.1363, 0.419], ["Sb", 0.6242, 0.8824, 0.4145], ["Sb", 0.8863, 0.6264, 0.4184], ["Ga", 0.9979, 0.2496, 0.3684], ["Ga", 0.2481, 0.0012, 0.3637], ["Ga", 0.0001, 0.7461, 0.3671], ["Ga", 0.2476, 0.5024, 0.369], ["Ga", 0.5056, 0.2525, 0.3682], ["Ga", 0.7527, 0.0086, 0.3696], ["Ga", 0.5024, 0.7488, 0.3687], ["Ga", 0.7485, 0.5024, 0.3719], ["Sb", 0.125, 0.125, 0.3216], ["Sb", 0.375, 0.375, 0.3216], ["Sb", 0.125, 0.625, 0.3216], ["Sb", 0.375, 0.875, 0.3216], ["Sb", 0.625, 0.125, 0.3216], ["Sb", 0.875, 0.375, 0.3216], ["Sb", 0.625, 0.625, 0.3216], ["Sb", 0.875, 0.875, 0.3216], ["Ga", 0.0, 0.0, 0.2757], ["Ga", 0.25, 0.25, 0.2757], ["Ga", 0.0, 0.5, 0.2757], ["Ga", 0.25, 0.75, 0.2757], ["Ga", 0.5, 0.0, 0.2757], ["Ga", 0.75, 0.25, 0.2757], ["Ga", 0.5, 0.5, 0.2757], ["Ga", 0.75, 0.75, 0.2757], ["Sb", 0.125, 0.375, 0.2297], ["Sb", 0.375, 0.125, 0.2297], ["Sb", 0.125, 0.875, 0.2297], ["Sb", 0.375, 0.625, 0.2297], ["Sb", 0.625, 0.375, 0.2297], ["Sb", 0.875, 0.125, 0.2297], ["Sb", 0.625, 0.875, 0.2297], ["Sb", 0.875, 0.625, 0.2297], ["Ga", 0.0, 0.25, 0.1838], ["Ga", 0.25, 0.0, 0.1838], ["Ga", 0.0, 0.75, 0.1838], ["Ga", 0.25, 0.5, 0.1838], ["Ga", 0.5, 0.25, 0.1838], ["Ga", 0.75, 0.0, 0.1838], ["Ga", 0.5, 0.75, 0.1838], ["Ga", 0.75, 0.5, 0.1838], ["Sb", 0.125, 0.125, 0.1378], ["Sb", 0.375, 0.375, 0.1378], ["Sb", 0.125, 0.625, 0.1378], ["Sb", 0.375, 0.875, 0.1378], ["Sb", 0.625, 0.125, 0.1378], ["Sb", 0.875, 0.375, 0.1378], ["Sb", 0.625, 0.625, 0.1378], ["Sb", 0.875, 0.875, 0.1378], ["Ga", 0.0009, 0.997, 0.0941], ["Ga", 0.2524, 0.2484, 0.0919], ["Ga", 0.0011, 0.4994, 0.0869], ["Ga", 0.2492, 0.749, 0.0935], ["Ga", 0.5003, 0.0037, 0.0873], ["Ga", 0.7508, 0.2483, 0.0912], ["Ga", 0.5068, 0.4934, 0.0933], ["Ga", 0.7498, 0.7496, 0.0916], ["Sb", 0.1368, 0.3645, 0.0407], ["Sb", 0.3743, 0.1395, 0.0401], ["Sb", 0.1215, 0.8716, 0.0486], ["Sb", 0.3804, 0.6231, 0.0521], ["Sb", 0.6278, 0.3726, 0.0436], ["Sb", 0.8792, 0.1185, 0.0475], ["Sb", 0.6379, 0.8757, 0.041], ["Sb", 0.8674, 0.6319, 0.0408], ["Ga", 0.0335, 0.2009, 0.0019], ["Ga", 0.2305, 0.0096, 0.0043], ["Ga", 0.9755, 0.7862, 0.9988], ["Ga", 0.2907, 0.4836, 0.0023], ["Ga", 0.484, 0.2908, 0.9915], ["Ga", 0.7878, 0.9848, 0.9949], ["Ga", 0.5261, 0.7184, 0.0065], ["Ga", 0.7234, 0.5185, 0.9967], ["O", 0.2579, 0.5497, 0.8298], ["O", 0.9732, 0.0644, 0.8966], ["Ti", 0.2888, 0.0587, 0.8128], ["Ti", 0.6932, 0.2477, 0.5687], ["O", 0.75, 0.7783, 0.5052], ["O", 0.221, 0.8969, 0.5471], ["O", 0.9176, 0.9164, 0.972], ["O", 0.2337, 0.2068, 0.5065], ["O", 0.5513, 0.2433, 0.8153], ["O", 0.7626, 0.1176, 0.6878], ["Ti", 0.5157, 0.8416, 0.7198], ["O", 0.5403, 0.8812, 0.5306], ["Ti", 0.9849, 0.3519, 0.9261], ["O", 0.6022, 0.5982, 0.6462], ["Ti", 0.071, 0.3258, 0.6012], ["O", 0.415, 0.2805, 0.5482], ["Ti", 0.6862, 0.0533, 0.7291], ["Ti", 0.1937, 0.0506, 0.5344], ["O", 0.0979, 0.0266, 0.4964], ["O", 0.3449, 0.3687, 0.4739], ["O", 0.1999, 0.132, 0.846], ["O", 0.8777, 0.381, 0.8862], ["O", 0.5891, 0.2011, 0.7262], ["O", 0.3117, 0.812, 0.8918], ["O", 0.2047, 0.6649, 0.7003], ["O", 0.3198, 0.475, 0.6541], ["O", 0.5416, 0.3897, 0.6724], ["O", 0.0135, 0.4622, 0.9604], ["Ti", 0.0275, 0.728, 0.772], ["O", 0.2216, 0.5705, 0.9662], ["O", 0.1208, 0.09, 0.6953], ["Ti", 0.8702, 0.2083, 0.6703], ["O", 0.6101, 0.6481, 0.5587], ["O", 0.2946, 0.5027, 0.5392], ["O", 0.7872, 0.5753, 0.7827], ["O", 0.4179, 0.4306, 0.9724], ["Ti", 0.7331, 0.4797, 0.8968], ["Ti", 0.1451, 0.5215, 0.5579], ["O", 0.2707, 0.0387, 0.6466], ["O", 0.9426, 0.6151, 0.6634], ["O", 0.6514, 0.4111, 0.7577], ["O", 0.1094, 0.079, 0.9763], ["O", 0.4539, 0.8153, 0.6731], ["Ti", 0.7341, 0.9317, 0.8013], ["Ti", 0.9224, 0.1297, 0.5842], ["O", 0.7594, 0.5735, 0.7107], ["O", 0.1703, 0.7202, 0.8474], ["Ti", 0.446, 0.2122, 0.7471], ["O", 0.2733, 0.9115, 0.8216], ["O", 0.3034, 0.9144, 0.9714], ["O", 0.1208, 0.8174, 0.7506], ["O", 0.7681, 0.9357, 0.7476], ["O", 0.891, 0.8992, 0.4766], ["O", 0.4943, 0.5261, 0.5066], ["O", 0.0772, 0.5886, 0.7742], ["O", 0.2827, 0.325, 0.8293], ["Ti", 0.7444, 0.6238, 0.6582], ["O", 0.4124, 0.8929, 0.5964], ["O", 0.6261, 0.7452, 0.7325], ["Ti", 0.4235, 0.5818, 0.5474], ["Ti", 0.2632, 0.0594, 0.7095], ["O", 0.7629, 0.7683, 0.8016], ["Ti", 0.4691, 0.1393, 0.5389], ["Ti", 0.9274, 0.7538, 0.68], ["O", 0.8398, 0.9864, 0.8326], ["O", 0.1676, 0.737, 0.4919], ["O", 0.2898, 0.9126, 0.7072], ["Ti", 0.025, 0.9934, 0.9379], ["O", 0.2509, 0.4727, 0.7533], ["O", 0.6535, 0.39, 0.5779], ["O", 0.0594, 0.5176, 0.5158], ["O", 0.2104, 0.0849, 0.7626], ["Ti", 0.8392, 0.645, 0.8306], ["O", 0.9721, 0.7223, 0.824], ["Ti", 0.588, 0.3844, 0.8108], ["Ti", 0.0985, 0.4394, 0.749], ["O", 0.4374, 0.8593, 0.7665], ["O", 0.2361, 0.81, 0.6423], ["O", 0.025, 0.7064, 0.9571], ["O", 0.9853, 0.8091, 0.548], ["O", 0.8879, 0.0229, 0.5492], ["O", 0.3539, 0.045, 0.5438], ["Ti", 0.0083, 0.476, 0.6637], ["O", 0.4155, 0.107, 0.7828], ["O", 0.8723, 0.3958, 0.4806], ["Ti", 0.7548, 0.6995, 0.7506], ["O", 0.1128, 0.0765, 0.5802], ["O", 0.1038, 0.2946, 0.7575], ["O", 0.6889, 0.4105, 0.8478], ["Ti", 0.4439, 0.8711, 0.8196], ["O", 0.9067, 0.7374, 0.7361], ["Ti", 0.483, 0.5534, 0.9418], ["O", 0.7728, 0.4669, 0.9485], ["Ti", 0.6311, 0.337, 0.7105], ["O", 0.1327, 0.4572, 0.6935], ["O", 0.6655, 0.0724, 0.7861], ["O", 0.9361, 0.5282, 0.8342], ["Ti", 0.5863, 0.0794, 0.9293], ["Ti", 0.6363, 0.5318, 0.592], ["O", 0.7389, 0.2357, 0.5191], ["Ti", 0.3247, 0.6641, 0.8617], ["Ti", 0.8154, 0.4469, 0.7442], ["Ti", 0.1782, 0.8076, 0.6955], ["O", 0.0924, 0.5589, 0.8898], ["O", 0.981, 0.2563, 0.5669], ["O", 0.9986, 0.2302, 0.84], ["O", 0.5907, 0.9151, 0.8238], ["Ti", 0.1737, 0.8616, 0.8632], ["O", 0.4969, 0.9584, 0.9301], ["O", 0.085, 0.4112, 0.8227], ["O", 0.5167, 0.1014, 0.4909], ["O", 0.9904, 0.085, 0.7832], ["O", 0.7731, 0.6144, 0.8777], ["O", 0.7755, 0.3444, 0.6992], ["O", 0.7885, 0.7684, 0.6632], ["O", 0.3662, 0.8904, 0.4808], ["Ti", 0.9724, 0.053, 0.8385], ["O", 0.4214, 0.3496, 0.7599], ["O", 0.9493, 0.1992, 0.7129], ["O", 0.5826, 0.15, 0.5735], ["O", 0.5947, 0.5958, 0.9832], ["O", 0.4238, 0.019, 0.845], ["O", 0.1597, 0.6618, 0.5733], ["O", 0.3813, 0.5897, 0.9023], ["O", 0.456, 0.7276, 0.9564], ["O", 0.9702, 0.1134, 0.6376], ["Ti", 0.0639, 0.1532, 0.7458], ["O", 0.4715, 0.4708, 0.822], ["Ti", 0.5534, 0.0933, 0.8278], ["Ti", 0.3911, 0.873, 0.5429], ["O", 0.3612, 0.1688, 0.7058], ["Ti", 0.1318, 0.7767, 0.5407], ["O", 0.8583, 0.3618, 0.7864], ["O", 0.7089, 0.0431, 0.9545], ["Ti", 0.0905, 0.5822, 0.9446], ["O", 0.9536, 0.4611, 0.7233], ["O", 0.175, 0.3585, 0.5629], ["O", 0.3796, 0.7232, 0.5415], ["O", 0.1165, 0.903, 0.9143], ["O", 0.0702, 0.4803, 0.6102], ["O", 0.6152, 0.1055, 0.8755], ["O", 0.956, 0.3443, 0.6479], ["O", 0.4728, 0.5228, 0.597], ["O", 0.5839, 0.4983, 0.9116], ["O", 0.5719, 0.9769, 0.711], ["Ti", 0.3384, 0.4337, 0.8016], ["Ti", 0.2978, 0.3379, 0.5275], ["O", 0.7541, 0.8541, 0.5737], ["O", 0.1178, 0.3184, 0.9009], ["O", 0.1604, 0.2429, 0.6332], ["O", 0.0413, 0.8417, 0.6735], ["Ti", 0.0933, 0.5742, 0.8372], ["Ti", 0.3924, 0.8553, 0.9369], ["Ti", 0.8646, 0.8803, 0.5349], ["Ti", 0.2823, 0.5387, 0.7018], ["Ti", 0.6501, 0.7897, 0.545], ["Ti", 0.3483, 0.8959, 0.6445], ["O", 0.526, 0.1997, 0.9514], ["O", 0.7989, 0.1958, 0.6054], ["O", 0.4249, 0.5797, 0.703], ["O", 0.9552, 0.2416, 0.9574], ["Ti", 0.9332, 0.3699, 0.8329], ["O", 0.4326, 0.7274, 0.8339], ["Ti", 0.1475, 0.2774, 0.8506], ["O", 0.7762, 0.5545, 0.6126], ["Ti", 0.4642, 0.5091, 0.6561], ["Ti", 0.1357, 0.1021, 0.636], ["O", 0.0637, 0.9384, 0.8385]]}, "definitions": "The barrier for holes is the channel's valence edge less the insulator's, and that for electrons is the insulator's conduction edge less the channel's. By our own rule, the glass's valence edge passes over one filled level for every 20 anions, which in oxides usually puts it 0.2 to 0.7 eV under the highest, and with nitrogen can put it further. Its conduction edge passes over up to as many empty levels that are spread over fewer than ten atoms.", "run_times": ["r²SCAN and HSE06 on the channel's crystal in our DFT code (8 atoms): 64 s on 16 vCPUs (AMD EPYC).", "melt, quench and vibrations of the glass with PET-MAD, 6 runs (105 atoms): 1,273 to 3,228 s each on 4 vCPUs (AMD EPYC, Intel Xeon).", "r²SCAN relaxation of the glass in our DFT code, 6 runs (105 atoms): 143 to 1,404 s each on 16 vCPUs (AMD EPYC, Intel Xeon).", "levels of the glass in our DFT code, once with HSE06 and twice with dielectric-dependent PBE0, 6 runs (105 atoms): 282 to 732 s each on 16 vCPUs (AMD EPYC).", "melt and quench of the insulator on the channel with PET-MAD, 10 runs (256 atoms): 1,123 to 1,910 s each on 16 vCPUs (AMD EPYC).", "r²SCAN relaxation of the stack in our DFT code, 10 runs (256 atoms): 368 to 821 s each on 16 vCPUs (AMD EPYC, Intel Xeon)."]}